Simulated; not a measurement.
{"formula": "Ho6MnTe2", "space_group": "P-62m", "property": "magnetic moments under pressure", "method": {"name": "r²SCAN+rVV10, from cells of slightly less and more volume with the shape and atoms relaxed, at 0 K", "program": "our DFT code", "known_error": "In our tests of r²SCAN on three strongly magnetic metals, the net moment's fall with pressure was within 12% of the measured one in two of them, but three times too small in YFe₂, and in 29 crystals whose d ln m/d ln V was 1 or more, another meta-GGA found no magnetic order in half, and typically differed by a factor of two in the rest; none of those tests used our PAW files with 4f in the core."}, "notes": ["The values leave out spin–orbit coupling.", "The remaining notes are on the crystal's structure and ground state.", "Ho is calculated as trivalent, with its 4f electrons held in the core, so their moment and levels are left out. Its PAW file is pslibrary's, regenerated with an added f projector that was set by agreement with VASP.", "The ground state's values with spin–orbit coupling are our DFT code's without it, plus the changes that VASP finds in r²SCAN, since our DFT code can't add it with our PAW files that hold 4f electrons in the core.", "r²SCAN+rVV10 can give a metal moments that are too large, or that the real one lacks, and can choose the wrong order."], "values": {"log_moment_slope_with_log_volume": null, "hydrostatic_bulk_modulus_GPa": 60.6}, "structure": {"cell": {"a": 8.173, "c": 4.1}, "sites": [["Ho", "3f", 0.3966, 0, 0], ["Ho", "3g", 0.7599, 0, 0.5], ["Mn", "1a", 0, 0, 0], ["Te", "2d", "1/3", "2/3", 0.5]], "relaxed_in": "r²SCAN+rVV10", "starting_structure": "a calculated one from the Materials Project"}, "ground_state": {"method": "r²SCAN+rVV10", "program": "our DFT code", "energy_above_hull_meV_per_atom": 0, "magnetic_order_without_4f_moments": "ferrimagnetic"}, "notes_on_the_results": {"notes": ["With 2% less and more volume (steps of 0.02 in ln V), and the shape and atoms relaxed, in the same magnetic order, the pressure changes by +1.26 and −1.16 GPa, which is a bulk modulus of 60.6 GPa. Each 1% of volume changes a by 0.28% and c by 0.44%."]}, "run_times": {"this_property": ["Our DFT code, r²SCAN+rVV10 relaxation in a fixed cell, 5 runs (9 atoms, 432 k-points, spin-polarised): from 34 s (1 step) to 85 s (4 steps) on 16 vCPUs (AMD EPYC), summing to 5.0 min."]}}